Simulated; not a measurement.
{"formula": "Ca3BiP", "space_group": "P2_1/m", "property": "effective masses", "method": {"name": "r²SCAN+rVV10 without spin–orbit coupling or phonons, as the bare bands' conductivity masses, averaged over each edge's carriers at 300 K", "program": "The DFT code and BoltzTraP2 26.3.1", "known_error": "In our tests against HSE06 with spin–orbit coupling, r²SCAN's mean masses were 8% off for the electrons of 12 semiconductors and 13% off for the holes of nine, which were mostly too light."}, "notes": ["A carrier's mass is the harmonic mean over directions.", "The distance to the next band is the least at one k-point, among the states within 0.1 eV of the edge.", "Spin–orbit coupling on its heavy atoms can change the masses markedly.", "Coordinates of k are in the reciprocal axes of the conventional cell."], "caution": "Some of these results are doubtful; see the notes after them.", "values": {"electron_mass_mₑ": 0.23, "electron_masses_by_direction_mₑ": {"at 9° from c": 0.18, "at 9° from the normal to the bc plane": 0.26, "along b": 0.27}, "electron_density_of_states_mass_mₑ": 0.22, "effective_density_of_conduction_states_at_300_K_per_cm3": 2.5e+18, "conduction_bottom_at": "Γ", "distance_to_the_next_conduction_band_eV": 0.37, "hole_mass_mₑ": 0.43, "hole_masses_by_direction_mₑ": {"along b": 0.15, "at 7° from a": 6.0, "at 7° from the normal to the ab plane": 28}, "hole_density_of_states_mass_mₑ": 2.1, "effective_density_of_valence_states_at_300_K_per_cm3": 7.7e+19, "valence_top_at": "zone-boundary point k = (0, 0, 0.5)", "distance_to_the_next_valence_band_eV": 0.01}, "structure": {"cell": {"a": 8.466, "b": 4.387, "c": 8.54, "beta": 95.94}, "sites": [["Ca", "2e", 0.0724, 0.25, 0.3338], ["Ca", "2e", 0.3119, 0.25, 0.9625], ["Ca", "2e", 0.6352, 0.25, 0.3824], ["Bi", "2e", 0.6426, 0.25, 0.7721], ["P", "2e", 0.1517, 0.25, 0.6655]], "relaxed_in": "r²SCAN+rVV10", "starting_structure": "a calculated one from the Alexandria database"}, "ground_state": {"method": "r²SCAN+rVV10", "program": "dft", "energy_above_hull_meV_per_atom": 75, "magnetic_order": "none"}, "notes_on_the_results": {"notes": ["With spin–orbit coupling the valence top is at Γ, so the holes' masses may differ from these.", "The remaining notes are on the crystal's structure and ground state.", "The crystal lies 75 meV per atom above another structure of this formula, one from OQMD in space group Pnma.", "Spin–orbit coupling narrows the gap in r²SCAN+rVV10 little, if at all. In our tests on such compounds of Pb, Bi or Po, that gap was typically 20 to 30% narrower than HSE06's, which may itself be too wide."]}, "run_times": {"this_property": ["r²SCAN+rVV10 single point with band energies, 6 runs (10 atoms, 72 k-points): from 11 s (bands at 54 k-points) to 33 s (bands at 320 k-points) on 16 vCPUs (Intel Xeon), summing to 1.9 min.", "BoltzTraP2, band interpolation and Boltzmann transport (10 atoms, 6 bands, 695 irreducible k-points): 20 s on 4 vCPUs (AMD EPYC).", "Together these used 32 vCPU-minutes."]}}